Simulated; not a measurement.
{"subject": "Segregation of Al in place of Si to the coincidence interface of Si-terminated NiSi2(111) with Si-terminated 3C-SiC(111)", "series": ["Guests in place of Si at the coincidence interface of Si-terminated NiSi2(111) with Si-terminated 3C-SiC(111), in which the guest changes", "Al in place of Si at the interfaces of NiSi2 (fluorite), in which the other material or the faces that meet changes"], "method": "Plane-wave PAW r²SCAN, at a cutoff of 480 eV, with no spin–orbit coupling, zero-point energy or entropy. The periodic cell has 212 sites and one guest for every 1.13 nm² of the interface, 11.4 Å from its images. Its size is fixed, and its second interface, whose atoms are held, is 12.8 Å away across the NiSi2. The learned potential PET-MAD proposed forms at the interface from 59 starts. r²SCAN relaxed 7 of those forms, mostly the likeliest to be lowest. The perfect crystal, in a cell of 96 sites, was searched likewise. Throughout, the perfect crystal included, the guest replaces one Si atom. It may prefer another sort of site, which isn't compared here. A guest beside a vacancy wasn't tried, and a large one may lie lower there. Nor was it tried on the sites of the SiC or inside that, where it may lie lower. Relaxations ran to 0.015 eV/Å, looser than the program's default, on 4 k-points with a Gaussian smearing of 0.25 eV. Each energy is a single point on 24 k-points, at a smearing of 0.15 eV, with a search for lower electronic states, extrapolated to no smearing. In those the program solves a few k-points and interpolates to the rest, which isn't its default, and the search's trials take a coarser mesh. The other cells' meshes are about as dense. The other methods are such single points on r²SCAN's lowest structures, scaled to their own volume of NiSi2: PBEsol (390 eV, lengths × 1.0007) and RPBE (390 eV, lengths × 1.0174). Neighbours are an element's atoms up to 1.25 times as far as its nearest. A Bader charge is left out where the program warned that the basins are ill-defined. A segregation energy is a form's energy less that of the guest's lowest form in the perfect crystal, so a negative one means that the interface binds it. Whether the guest would dissolve or precipitate isn't tested.", "known_errors": "In our tests on 6 cases at interfaces, twice the area moved the lowest segregation energy by 0.04 eV on average (8% of the mean size, and at most 0.11 eV), and the change in the work of separation by 0.07 eV on average (8% of the mean size, and at most 0.18 eV). Harder searches on other potentials found a form over 0.05 eV lower, in the bulk or at the interface, in none of 20 random cases, and on the faces in 4 of 20. None of those tests had a compound wire or SiO2. ", "lab_check": "Too few measurements could be compared to pass or fail our segregation energies at interfaces. Against the only one, a loosely measured enthalpy at Al's interface with Al₂O₃, r²SCAN bound the guest too weakly, by 57% of the measured size.", "clean_interface": {"method": "r²SCAN", "surface_cells_of_wire_and_partner": [9, 13], "angle_between_their_shortest_lattice_vectors_deg": 13.9, "wire_strain_percent": 0, "partner_principal_strains_percent": [2.9, 2.9], "wire_thickness_A": 12.8, "partner_thickness_A": 10.1, "wire_atoms_in_a_full_layer": 27, "wire_atoms_added_at_the_interface": 0, "wires_outer_layers": [{"atoms": 27, "spacing_from_the_partners_first_layer_A": 2.88}], "pairs_across_the_interface": {"Ni-C": {"shortest_A": 3.58}, "Ni-Si": {"shortest_A": 2.62, "within_2.82_A": {"pairs_per_nm2": 2.7, "mean_A": 2.62}}, "Si-C": {"shortest_A": 3.05}, "Si-Si": {"shortest_A": 2.33, "within_2.66_A": {"pairs_per_nm2": 8.8, "mean_A": 2.41}}}, "a_layer_of_the_wire": "It has 3 planes, over which its values are means. The outermost plane is 2.20 Å from the partner's first layer.", "work_of_separation_J_m2": 2.63, "work_of_adhesion_against_a_perfect_face_J_m2": 2.63, "work_of_parting_one_layer_within_the_wire_J_m2": 2.3, "found_by": "learned potentials' searches over translations and the number of the wire's formula units, with the lowest forms relaxed in r²SCAN. The orientation and termination were chosen, and the interface was kept sharp."}, "in_the_perfect_crystal": [{"form": "in place of Si", "r²SCAN": {"site_without_the_guest": {"neighbours": "4 Ni at a mean 2.33 Å and 6 Si at a mean 2.69 Å", "Voronoi_volume_A3": 14.0}, "guest_to_neighbours_A": {"Ni": [2.39, 2.39, 2.39, 2.39], "Si": [2.68, 2.68, 2.68, 2.68, 2.68, 2.68]}, "guest_Voronoi_volume_A3": 14.3, "largest_move_of_the_host_A": 0.06, "guest_Bader_charge_e": 2.2}}], "at_the_interface": [{"form": "in place of Si, 2.4 Å from the plane", "such_places_per_nm2": 0.88, "r²SCAN": {"site_without_the_guest": {"neighbours": "4 Ni at a mean 2.33 Å and 6 Si at a mean 2.70 Å", "Voronoi_volume_A3": 14.0}, "guest_to_neighbours_A": {"Ni": [2.38, 2.38, 2.39, 2.42], "Si": [2.68, 2.68, 2.68, 2.69, 2.69, 2.69]}, "guest_Voronoi_volume_A3": 14.3, "largest_move_of_the_host_A": 0.07, "guest_Bader_charge_e": 2.17, "segregation_energy_eV": 0.21}}, {"form": "in place of Si, 2.5 Å from the plane", "such_places_per_nm2": 2.65, "r²SCAN": {"site_without_the_guest": {"neighbours": "4 Ni at a mean 2.35 Å and 6 Si at a mean 2.67 Å", "Voronoi_volume_A3": 13.7}, "guest_to_neighbours_A": {"Ni": [2.35, 2.35, 2.41, 2.52], "Si": [2.54, 2.59, 2.63, 2.69, 2.73, 2.75]}, "guest_Voronoi_volume_A3": 14.1, "largest_move_of_the_host_A": 0.09, "guest_Bader_charge_e": 2.2, "segregation_energy_eV": 0.3}}, {"form": "in place of Si, 2.6 Å from the plane", "such_places_per_nm2": 2.65, "r²SCAN": {"site_without_the_guest": {"neighbours": "4 Ni at a mean 2.33 Å and 6 Si at a mean 2.68 Å", "Voronoi_volume_A3": 13.7}, "guest_to_neighbours_A": {"Ni": [2.37, 2.37, 2.4, 2.43], "Si": [2.45, 2.6, 2.67, 2.71, 2.74, 2.79]}, "guest_Voronoi_volume_A3": 14.0, "largest_move_of_the_host_A": 0.08, "guest_Bader_charge_e": 2.21, "segregation_energy_eV": 0.33}}, {"form": "in place of Si, 2.7 Å from the plane (the tightest site)", "such_places_per_nm2": 0.88, "r²SCAN": {"site_without_the_guest": {"neighbours": "4 Ni at a mean 2.28 Å and 6 Si at a mean 2.65 Å", "Voronoi_volume_A3": 13.2}, "guest_to_neighbours_A": {"Ni": [2.32, 2.32, 2.32, 2.4], "Si": [2.6, 2.6, 2.6, 2.67, 2.67, 2.67]}, "guest_Voronoi_volume_A3": 13.5, "largest_move_of_the_host_A": 0.07, "guest_Bader_charge_e": 2.25, "segregation_energy_eV": 0.53}}, {"form": "in place of Si, 1.0 Å from the plane", "such_places_per_nm2": 2.65, "r²SCAN": {"site_without_the_guest": {"neighbours": "3 Ni at a mean 2.30 Å, 6 Si at a mean 2.71 Å and 3 C at a mean 3.29 Å", "Voronoi_volume_A3": 14.3}, "guest_to_neighbours_A": {"Ni": [2.31, 2.36, 2.36], "Si": [2.61, 2.62, 2.65, 2.67, 2.69, 3.07], "C": [3.05, 3.42, 3.42]}, "guest_Voronoi_volume_A3": 14.7, "largest_move_of_the_host_A": 0.13, "guest_Bader_charge_e": 1.96, "segregation_energy_eV": 0.66}}, {"form": "in place of Si, 1.1 Å from the plane", "such_places_per_nm2": 2.65, "r²SCAN": {"site_without_the_guest": {"neighbours": "3 Ni at a mean 2.36 Å, 4 Si at a mean 2.49 Å and 3 C at a mean 3.50 Å", "Voronoi_volume_A3": 14.9}, "guest_to_neighbours_A": {"Ni": [2.3, 2.48, 2.49], "Si": [2.43, 2.46, 2.49, 2.66], "C": [2.98]}, "guest_Voronoi_volume_A3": 15.4, "largest_move_of_the_host_A": 0.15, "segregation_energy_eV": 0.85}}, {"form": "in place of Si, 1.2 Å from the plane (the roomiest site)", "such_places_per_nm2": 2.65, "r²SCAN": {"site_without_the_guest": {"neighbours": "3 Ni at a mean 2.34 Å and 4 Si at a mean 2.56 Å", "Voronoi_volume_A3": 15.6}, "guest_to_neighbours_A": {"Ni": [2.37, 2.41, 2.44], "Si": [2.39, 2.56, 2.61, 2.71]}, "guest_Voronoi_volume_A3": 16.3, "largest_move_of_the_host_A": 0.1, "guest_Bader_charge_e": 2.0, "segregation_energy_eV": 1.11}}], "lowest_form": {"segregation_energy_eV": {"r²SCAN": 0.21, "PBEsol": 0.13, "RPBE": 0.08}, "agreement": "The methods agree on the sign. In r²SCAN, PBEsol and RPBE the guest prefers the bulk. They span 0.13 eV, or 62% of the largest."}, "cohesion": {"method": "The cell is parted between its two materials by 13 Å of vacuum, with a dipole correction, and relaxed. The change in the work of separation is the guest's energy on the faces less that in its lowest form at the interface (Rice and Wang's measure), so a positive one strengthens it and a negative one embrittles it. This is ideal brittle parting, with no plasticity, and it matters only as far as the guest gathers there. r²SCAN relaxed 3 of the potential's forms on the faces. The two materials stay joined at the cell's second interface.", "lab_check": "This sort missed its lab check, of the sign of a guest's effect on adhesion. With the guest in the lowest form that counted on either face, r²SCAN (in some cases r²SCAN+rVV10) had the right sign in 12 of 13 cases where it lowers a measured adhesion, and in 6 of 11 where it raises one (3 of 11 before we found values on oxides' faces unsound, and stopped counting them). With the guest kept on the wire's face those were 9 of 13 and 9 of 11. Most of the measurements are loose, and a bare face can be far more reactive than a real one.", "doubts": ["Some of these results are doubtful; see the notes after them."], "with_the_guest_on_the_face_of_the_wire": {"form": "in place of Si, 3.0 Å beneath the outermost plane of the face of NiSi2", "r²SCAN": {"site_without_the_guest": {"neighbours": "4 Ni at a mean 2.31 Å and 6 Si at a mean 2.71 Å", "Voronoi_volume_A3": 14.0}, "guest_to_neighbours_A": {"Ni": [2.36, 2.38, 2.39, 2.39], "Si": [2.66, 2.67, 2.68, 2.71, 2.71, 2.72]}, "guest_Voronoi_volume_A3": 14.3, "largest_move_of_the_host_A": 0.1, "guest_Bader_charge_e": 2.2, "change_in_work_function_eV": 0.02, "segregation_energy_eV": 0.06}, "change_in_work_of_separation_eV_per_guest": {"r²SCAN": -0.14, "PBEsol": -0.1, "RPBE": -0.09}, "at_this_coverage": {"r²SCAN": {"J_m2": -0.02, "percent_of_the_clean_work": -0.8}}, "agreement": "The methods agree on the sign. In r²SCAN, PBEsol and RPBE it lowers the work of this parting, which may not be the easiest. They span 0.05 eV, or 36% of the largest."}, "with_the_guest_on_the_face_of_the_other_material": "No form there counted, so there's no value, though that parting may be the easier one.", "notes_on_the_results": {"doubts": ["In r²SCAN, PBEsol and RPBE, on the faces, the cell without the guest is magnetic, and the guest can change its moments.", "The clean NiSi2 parts more easily within itself, so this isn't where the joint would break, and its own atoms may also gain by staying on the other face."]}}, "structure": {"about": "The lowest form at the interface, relaxed in r²SCAN, in Å, from the guest outwards. The interface is normal to z.", "cell": [[11.424, 0.0, 0.0], [-5.712, 9.894, 0.0], [0.0, 0.0, 22.908]], "atoms": "Al 0.00 0.00 0.00; Ni 2.00 -0.97 0.87; Ni -1.84 -1.25 0.87; Ni -0.16 2.22 0.87; Ni 0.00 0.00 -2.42; Si -1.87 -1.12 -1.56; Si -0.03 2.18 -1.56; Si 1.90 -1.06 -1.56; Si 1.88 1.30 1.42; Si 0.19 -2.28 1.42; Si -2.07 0.98 1.42; Si 3.76 0.10 -0.14; Si -1.97 3.21 -0.15; Si -1.80 -3.31 -0.15; Si -3.79 -0.12 -0.11; Si 2.00 -3.23 -0.11; Si 1.79 3.34 -0.11; Si 0.03 -2.21 -3.17; Si 1.90 1.13 -3.17; Si -1.93 1.08 -3.17; Si -0.43 1.82 3.40; Si -1.36 -1.28 3.40; Si 1.80 -0.54 3.40; C 0.00 0.00 4.01; Ni 3.72 2.34 0.62; Ni 0.17 -4.40 0.62; Ni -3.89 2.06 0.61; Ni 1.95 -3.23 -2.46; Ni -3.77 -0.07 -2.46; Ni 1.83 3.30 -2.46; Ni -1.87 -3.27 -2.49; Ni 3.77 0.01 -2.49; Ni -1.90 3.26 -2.49; Si 3.88 -2.30 1.26; Si -3.93 -2.21 1.26; Si 0.05 4.51 1.26; Si 0.00 0.00 -4.72; Si 3.85 2.28 -1.69; Si 0.05 -4.47 -1.69; Si -3.90 2.19 -1.69; Si 0.79 -3.47 3.55; Si 2.61 2.41 3.55; Si -3.39 1.05 3.55; C 2.18 -2.27 4.15; C -3.06 -0.75 4.15; C 0.88 3.03 4.15; C -2.16 2.37 4.14; C -0.97 -3.06 4.15; C 3.14 0.69 4.15; Si 3.82 -2.18 -3.33; Si -3.80 -2.21 -3.33; Si -0.02 4.40 -3.33; Si -3.54 4.33 1.29; Ni 5.64 -1.14 0.35; Ni 1.90 1.14 -5.47; Ni 0.03 -2.21 -5.47; Ni -1.94 1.08 -5.47; Ni 3.88 -4.44 0.35; Si 0.00 0.00 5.97; Si -4.35 -2.05 3.57; Si 3.95 -2.75 3.57; Si 0.40 4.80 3.57; Si 5.69 -1.12 -1.86; Si -2.21 -4.42 3.56; Si -2.72 4.13 3.56; Si 4.94 0.29 3.56; Si -5.90 0.90 1.29; Si 3.79 -0.02 -4.82; Si -1.88 3.29 -4.82; Si -1.91 -3.27 -4.82; Si 3.84 -4.41 -1.86; Si 1.89 3.34 -4.81; Si 1.94 -3.31 -4.81; Si -3.84 -0.03 -4.81; Si -0.04 2.18 -6.20; Si 1.90 -1.06 -6.20; Si -1.87 -1.12 -6.20; Si 5.71 -3.30 -0.27; Si -3.79 4.41 -3.27; Si -5.71 1.08 -3.27; Si -5.71 3.30 1.29; Si 2.18 -2.27 6.05; Si -3.06 -0.75 6.05; Si 0.88 3.03 6.05; Si -0.92 -3.04 6.03; Si -2.17 2.32 6.03; Si 3.10 0.72 6.03; C -5.17 1.54 4.18; C 0.41 -1.77 6.63; C -1.74 0.53 6.63; C 1.33 1.24 6.63; C 5.32 -1.51 4.15; Ni 5.71 -3.30 -2.63; Ni -5.71 3.30 -2.69; Ni 0.02 4.44 -5.68; Ni 3.83 -2.24 -5.68; Ni -3.86 -2.20 -5.68; Si -5.71 3.30 3.62; C 4.36 -4.54 4.15; C -2.65 -2.53 6.67; C -0.87 3.57 6.67; C 3.52 -1.03 6.67; C -4.46 4.64 4.18; Si 0.04 -4.39 -6.33; Si 3.78 2.24 -6.33; Si -3.83 2.16 -6.33; Ni -3.72 4.40 -5.64; Ni -5.76 1.02 -5.64; Si 0.13 -2.18 -7.84; Si -1.95 0.98 -7.84; Si 1.82 1.20 -7.84; Si -5.22 1.53 6.06; Si 5.29 -1.51 6.06; C -0.48 -4.81 6.63; C -3.92 2.83 6.63; C 4.41 1.99 6.63; C -4.81 -0.25 6.67; C 2.62 -4.04 6.67; C 2.19 4.29 6.67; Si 5.71 -3.30 -4.92; Si -5.71 3.30 -4.95; Ni 1.93 -0.97 -8.39; Ni -1.80 -1.19 -8.39; Ni -0.13 2.16 -8.39; Si 0.41 -1.77 8.55; Si -1.74 0.53 8.55; Si 1.33 1.24 8.55; Si 4.38 -4.55 6.06; Ni 7.62 -4.32 0.35; Si 5.68 -1.10 -6.60; Si -4.42 4.61 6.06; Si 3.83 -4.42 -6.59; Si 7.61 -4.36 -1.86; Si -7.70 4.66 1.29; Si 3.81 -2.23 -8.04; Si -3.83 -2.18 -8.04; Si 0.03 4.41 -8.04; Si -2.65 -2.54 8.56; Si -0.87 3.56 8.56; Si 3.52 -1.02 8.56; Si 0.00 0.00 -9.32; C -7.50 3.71 4.18; C 1.75 -0.54 9.18; C -1.34 -1.25 9.18; C -0.41 1.79 9.18; C 7.46 -3.85 4.15; C 5.71 -3.30 6.66; Si -7.64 4.41 -3.27; Ni 0.24 -4.36 -8.55; Ni 3.65 2.39 -8.55; Ni -3.89 1.97 -8.55; Si -0.48 -4.81 8.50; Si -3.93 2.82 8.50; Si 4.41 1.99 8.50; Si -4.81 -0.24 8.56; Si 2.61 -4.04 8.56; Si 2.19 4.28 8.56; C 0.82 -3.56 9.14; C -3.49 1.07 9.14; C 2.67 2.49 9.14; Si -3.71 4.23 -8.11; Si 3.52 0.28 -9.43; Si -1.52 -3.19 -9.43; Si -2.00 2.91 -9.43; Si -5.90 1.10 -8.11; Si 1.99 -3.02 -9.43; Si 1.62 3.23 -9.43; Si -3.61 -0.21 -9.43; Si -7.49 3.76 6.06; Si 7.47 -3.83 6.06; C -4.39 -2.03 9.18; C 3.95 -2.79 9.18; C 0.44 4.82 9.18; C -2.23 -4.33 9.16; C -2.63 4.10 9.16; C 4.86 0.23 9.16; Ni -7.66 4.47 -5.64; Ni 5.57 -1.12 -9.01; Ni 3.89 -4.51 -9.01; Si 5.71 -3.30 8.57; Si 7.63 -4.37 -6.59; C -5.71 3.30 8.98; C 0.00 0.00 -11.22; Si 1.75 -0.58 11.10; Si -1.38 -1.23 11.10; Si -0.37 1.81 11.10; Si 0.77 -3.63 11.05; Si -3.53 1.15 11.05; Si 2.76 2.49 11.05; Si 5.71 -3.30 -9.65; C 3.14 0.65 -11.26; C -2.13 2.40 -11.26; C -1.01 -3.04 -11.26; C 2.13 -2.42 -11.25; C 1.03 3.05 -11.25; C -3.16 -0.63 -11.25; Si -5.71 3.30 -9.70; Si -7.52 4.56 -8.11; Si 3.93 -2.80 11.07; Si -4.39 -2.00 11.07; Si 0.46 4.80 11.07; Si 4.91 0.25 11.07; Si -2.67 4.12 11.07; Si -2.23 -4.38 11.07; C 5.30 -1.57 -11.19; Ni 7.67 -4.27 -9.01; C -5.30 1.64 -11.36; Si -5.71 3.30 10.81; C 4.43 -4.52 -11.19; C -4.48 4.49 -11.36; C 7.41 -3.80 -11.19; C -7.35 3.77 -11.36"}, "run_times": ["relaxations with the learned potential PET-MAD, which propose the guest's sites, 3 runs (96 to 212 atoms): 80 to 725 s each on 16 vCPUs (AMD EPYC).", "r²SCAN relaxation, 11 runs (96 to 212 atoms): 52 to 446 s each on 8 vCPUs (AMD EPYC, AMD EPYC 9755, Intel Xeon).", "r²SCAN single point, with a search for lower electronic states, in the DFT code, 2 runs (96 atoms): 416 to 661 s each on 8 vCPUs (AMD EPYC).", "PBEsol stresses of the perfect crystal, for its lattice, in the DFT code (3 atoms): 6 s on 16 vCPUs (AMD EPYC).", "PBEsol single point, with a search for lower electronic states, in the DFT code, 2 runs (96 atoms): 193 to 225 s each on 8 vCPUs (AMD EPYC 9755, Intel Xeon).", "RPBE stresses of the perfect crystal, for its lattice, in the DFT code (3 atoms): 6 s on 16 vCPUs (AMD EPYC).", "RPBE single point, with a search for lower electronic states, in the DFT code, 2 runs (96 atoms): 238 to 258 s each on 8 vCPUs (AMD EPYC, AMD EPYC 9755).", "r²SCAN single point, with a search for lower electronic states, in the DFT code, 8 runs (212 atoms): 459 to 1,187 s each on 16 vCPUs (AMD EPYC, AMD EPYC 9755, Intel Xeon 6975P-C).", "PBEsol single point, with a search for lower electronic states, in the DFT code, 3 runs (212 atoms): 24 to 31 s each on one H100.", "PBEsol single point, with a search for lower electronic states, in the DFT code (212 atoms): 421 s on 16 vCPUs (AMD EPYC).", "RPBE single point, with a search for lower electronic states, in the DFT code, 3 runs (212 atoms): 24 to 32 s each on one H100.", "RPBE single point, with a search for lower electronic states, in the DFT code (212 atoms): 365 s on 16 vCPUs (Intel Xeon).", "r²SCAN relaxation (212 atoms): 623 s on 16 vCPUs (AMD EPYC).", "r²SCAN relaxation, 6 runs (212 atoms): 19 to 24 s each on one H100.", "r²SCAN single point, with a search for lower electronic states, in the DFT code (212 atoms): 2,021 s on 32 vCPUs (AMD EPYC).", "r²SCAN relaxation (212 atoms): 23 s on one H200.", "r²SCAN single point, with a search for lower electronic states, in the DFT code (212 atoms): 43 s on one H200.", "r²SCAN single point, with a search for lower electronic states, in the DFT code, 4 runs (212 atoms): 36 to 38 s each on one H100.", "PBEsol single point, with a search for lower electronic states, in the DFT code (212 atoms): 25 s on one H200.", "RPBE single point, with a search for lower electronic states, in the DFT code (212 atoms): 26 s on one H200."]}